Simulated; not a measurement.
{"formula": "Rb2Pd(NO2)2Cl2", "space_group": "Cmce", "property": "orbital make-up of the electronic states", "method": {"name": "r²SCAN, with Löwdin's projections of the states", "program": "our DFT code", "known_error": "In our tests on 61 crystals, our DFT code and VASP agreed within 0.05 eV on a centre and 1 point on a share nine times in ten, but another choice of orbitals often changes a share by 10 to 60% of itself, and typically moves a centre by 0.1 eV, or by 0.3 for an early metal's d and 0.7 for a metal's p."}, "notes": ["Our DFT code projects the states on free atoms' orbitals, made orthogonal by Löwdin's method, and our own script averages over energy, so counts and shares are approximate.", "A shell's centre is the mean energy of the middle 80% of its filled states, over all its element's atoms, and its marks are the means around their 10% and 90% points. Its count includes its share of the bonds, so a formally empty shell has one too.", "What a shell has below the lowest energy that is counted, as in the 2s bands of N, O and F, is left out, so its count can be short.", "Energies are from the valence-band top, and states are counted down to −12 eV, or −17 for Rb 4p. A shell may have gaps between its marks, so its centre is a mean and needn't be a level. Weight in a distant band can pull a mark far out, and the centre too.", "The shares of the highest filled and the lowest empty state are means over any states that are degenerate with them. Those within 0.3 eV can differ, since a flatter band nearby can outweigh that state.", "The rest of the states lies in shells that aren't named, such as most elements' outer s, or in no orbital, as between the atoms. Most metals' empty p shells aren't projected on, so their neighbours' counts and shares take in part of that weight.", "These states are calculated without spin–orbit coupling, which would split Rb 4p.", "The remaining notes are on the crystal's structure and ground state.", "In our tests on compounds of Rh, Ir, Pd, Pt or Au with oxygen or a halogen, the gap in r²SCAN was typically 30 to 50% narrower than HSE06's, which may itself be too wide."], "values": {"filled_shells": {"Rb 4p": {"electrons_per_atom": 6.0, "centre_eV": -10.08, "lower_mark_eV": -10.2, "upper_mark_eV": -9.9}, "Pd 4d": {"electrons_per_atom": 8.7, "centre_eV": -2.11, "lower_mark_eV": -4.5, "upper_mark_eV": -0.6}, "N 2p": {"electrons_per_atom": 2.4, "centre_eV": -8.03, "lower_mark_eV": -9.2, "upper_mark_eV": -5.5}, "Cl 3p": {"electrons_per_atom": 5.6, "centre_eV": -2.72, "lower_mark_eV": -4.4, "upper_mark_eV": -1.0}, "O 2p": {"electrons_per_atom": 4.4, "centre_eV": -4.46, "lower_mark_eV": -8.6, "upper_mark_eV": -1.5}}, "shares_within_0.3_eV_of_the_valence_band_top_percent": {"Pd 4d": 58, "Cl 3p": 17, "O 2p": 8, "N 2p": 3, "the rest": 14}, "shares_within_0.3_eV_of_the_conduction_band_bottom_percent": {"O 2p": 32, "N 2p": 28, "Pd 4d": 19, "Cl 3p": 11, "the rest": 10}, "shares_of_the_highest_filled_state_percent": {"Pd 4d": 54, "O 2p": 12, "Cl 3p": 10, "N 2p": 5, "the rest": 19}, "shares_of_the_lowest_empty_state_percent": {"Pd 4d": 37, "Cl 3p": 23, "O 2p": 12, "N 2p": 10, "the rest": 18}}, "structure": {"cell": {"a": 15.186, "b": 7.646, "c": 7.745}, "sites": [["Rb", "8d", 0.3632, 0, 0], ["Pd", "4a", 0, 0, 0], ["N", "8d", 0.1332, 0, 0], ["Cl", "8f", 0, 0.2146, 0.2151], ["O", "16g", 0.1741, 0.104, 0.9075]], "relaxed_in": "r²SCAN", "starting_structure": "a measured one from the Crystallography Open Database"}, "ground_state": {"method": "r²SCAN", "program": "our DFT code", "energy_above_hull_meV_per_atom": 48, "magnetic_order": "none"}, "notes_on_the_results": {"notes": ["The highest energy at which Rb 4p holds most of the states is −9.88 eV, and the next band begins 1.20 eV above that."]}, "run_times": {"this_property": ["Our DFT code, r²SCAN single point with density of states (22 atoms, 4×4×4 k-mesh, 448-point k-mesh for the density of states): 32 s on 16 vCPUs (AMD EPYC)."]}}